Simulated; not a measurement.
{"formula": "TlSr4Fe2O9", "space_group": "Fmm2", "property": "a calculation that gave no result", "of": {"calculation": "magnetocrystalline anisotropy", "settings": {"functional": "r2SCAN", "self-consistent": false}}, "method": {"name": "magnetocrystalline anisotropy, for the crystal as relaxed in r²SCAN+U (U = 2.5 eV on Fe)", "program": "dft"}, "notes": ["The remaining notes are on the crystal's structure and ground state.", "r²SCAN+U can choose the wrong magnetic order, or give one to a crystal that really has none."], "caution": "The crystal's structure or ground state is in some doubt; see the notes after the results.", "structure": {"cell": {"a": 5.352, "b": 30.414, "c": 5.38}, "sites": [["Tl", "4a", 0, 0, 0], ["Sr", "8c", 0, 0.0818, 0.4713], ["Sr", "8c", 0, 0.2052, 0.4703], ["Fe", "8c", 0, 0.1483, 0.9703], ["O", "4a", 0, 0, 0.4333], ["O", "8c", 0, 0.0683, 0.9635], ["O", "8c", 0, 0.2127, 0.9701], ["O", "16e", 0.2497, 0.1428, 0.2204]], "relaxed_in": "r²SCAN+U (U = 2.5 eV on Fe)", "starting_structure": "a calculated one from the Materials Project"}, "ground_state": {"method": "r²SCAN+U", "program": "dft", "energy_above_hull_meV_per_atom": 1, "magnetic_order": "antiferromagnetic", "kind_of_order_is_decided_in_this_method": false}, "notes_on_the_results": {"notes": ["The anisotropy is not settled, since the spins' response to spin–orbit coupling comes out unstable. An unstable response may be the method's fault, or the calculated collinear order may be no minimum.", "The remaining notes are on the crystal's structure and ground state.", "The magnetic order is undecided, since the lowest states are too close to rank with confidence.", "The crystal comes out as a metal with its U, which suits insulators: a U favours moments, and an order of charges or orbitals that would open a gap can be missed."]}, "run_times": {"this_calculation": ["r²SCAN single point with force-theorem magnetic anisotropy, stopped by an error, 3 runs (16 atoms, 200 k-points, spin-polarised): 3.0 to 5.0 min each on 16 vCPUs, summing to 11 min."]}}